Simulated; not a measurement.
{"formula": "Ba3Au4", "space_group": "Immm", "property": "relaxed structure and formation energy", "method": {"name": "r²SCAN", "program": "our DFT code", "known_error": "On alloys and other crystals with few anions or none in our tests, it missed measured formation enthalpies by 0.05 eV per atom and volumes by 1.5% on average. Its competing phases and elements may have used one too. Put on one zero, their energies agreed within 0.13 meV per atom in nine of ten, but about one magnetic run in fifty ended in another state."}, "notes": ["A learned potential took the relaxation's first steps, and DFT finished it. No distortion of lower symmetry was looked for, except any that an order of spins or orbitals brings, so the crystal may be unstable against one.", "The values with spin–orbit coupling rest on a further run, with no atom moved. All the others leave it out. In our tests on six compounds, our DFT code and VASP differed by 0.01 eV per atom on average in the coupling's effect on the formation energy.", "The hull is built from a list of measured and predicted phases of these elements, in the same method. Most of those were relaxed by a learned potential and then loosely by DFT, which in a few left the potential's cell as it was.", "In our tests the cohesive energies of 22 transition metals missed by 0.4 eV per atom on average, and a compound carries its elements' errors in proportion.", "The states at the Fermi level are averaged over about 0.1 eV.", "A label such as Ba1 counts that element's sites, in the structure's order.", "The formation energy is relative to bcc Ba and fcc Au."], "structure": {"cell": {"a": 4.447, "b": 4.718, "c": 21.268}, "sites": [["Ba", "2a", 0, 0, 0], ["Ba", "4j", 0.5, 0, 0.3181], ["Au", "4i", 0, 0, 0.4344], ["Au", "4j", 0.5, 0, 0.1482]], "relaxed_in": "r²SCAN", "before_relaxation": {"source": "a guess, made by putting other elements into another crystal's structure, and relaxing or resizing it with learned potentials", "space_group": "Immm", "cell": {"a": 4.413, "b": 4.751, "c": 20.883}, "sites": [["Ba", "2a", 0, 0, 0], ["Ba", "4j", 0.5, 0, 0.3169], ["Au", "4i", 0, 0, 0.4337], ["Au", "4j", 0.5, 0, 0.1476]]}}, "values": {"formation_energy_eV_per_atom": -0.799, "energy_above_hull_meV_per_atom": 2, "cohesive_energy_eV_per_atom": 3.63, "band_gap_eV": 0.0, "states_at_fermi_level_per_eV_per_atom": 0.65, "unenhanced_sommerfeld_coefficient_mJ_per_K2_per_mol_of_atoms": 1.54, "density_g_per_cm3": 8.93, "volume_Å3_per_atom": 31.87, "magnetic_order": "none", "formation_energy_with_spin_orbit_eV_per_atom": -0.785, "band_gap_with_spin_orbit_eV": 0.0, "states_at_fermi_level_with_spin_orbit_per_eV_per_atom": 0.63, "dimensions_of_bonding": 3, "is_polar": false, "nearest_neighbours_Å": {"Au–Au": 2.79, "Ba–Au": 3.32}, "neighbours": {"Ba1": "12 Au (8 at 3.53 and 4 at 3.86 Å)", "Ba2": "7 Au (4 at 3.32, 2 at 3.33 and 1 at 3.61 Å)", "Au1": "3 Au (1 at 2.79 and 2 at 2.94 Å) and 6 Ba (2 at 3.33 and 4 at 3.53 Å)", "Au2": "2 Au at 2.94 Å (107° apart) and 7 Ba (4 at 3.32, 1 at 3.61 and 2 at 3.86 Å)"}, "lowest_mixture_of_other_formulas": [{"formula": "Ba3Au5", "space_group": "Cmcm", "share_of_atoms": 0.571, "formation_energy_eV_per_atom": -0.81, "structure_is_by_analogy": true}, {"formula": "BaAu", "space_group": "Pnma", "share_of_atoms": 0.429, "formation_energy_eV_per_atom": -0.789, "structure_is_from": "the Materials Project"}], "energy_above_that_mixture_meV_per_atom": 2}, "notes_on_the_results": {"notes": ["Another structure of this formula, one built by analogy with a form of Ca₃Au₄, in space group R-3, lies 22 meV per atom above the crystal.", "The relaxed crystal is itself among the listed phases, one built by analogy with a form of Ba₃PdAu₃.", "No lower state came from starting with parallel or opposed spins."]}, "run_times": {"relaxation_and_ground_state": ["The learned potential PET-MAD, first guess at the structure, which DFT may not use (7 atoms): 12 s on 4 vCPUs (AMD EPYC).", "Our DFT code, r²SCAN single point, 9 runs (7 atoms): from 9 s (144 k-points, light settings) to 24 s (432 k-points) on 4 vCPUs (AMD EPYC), summing to 2.4 min.", "Our DFT code, r²SCAN single point, 3 runs (14 atoms, spin-polarised, light settings): from 11 s to 23 s (both of those: 72 k-points) on 16 vCPUs (AMD EPYC), summing to 51 s.", "Our DFT code, r²SCAN relaxation (7 atoms, 240 k-points, 5 steps): 12 s on 16 vCPUs (AMD EPYC).", "Our DFT code, r²SCAN single point with band energies (7 atoms, 200 k-points, bands at 220 k-points): 13 s on 16 vCPUs (AMD EPYC).", "Our DFT code, r²SCAN single point with density of states (7 atoms, 144 k-points, 1,152-point k-mesh for the density of states): 11 s on 16 vCPUs (AMD EPYC).", "Our DFT code, r²SCAN+SOC single point with density of states (7 atoms, 144 k-points, 1,152-point k-mesh for the density of states): 37 s on 16 vCPUs (AMD EPYC).", "Together these used 43 vCPU-minutes."]}}